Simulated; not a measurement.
{"formula": "K2Hg3Sn2S8", "space_group": "Aea2", "property": "relaxed structure and ground state", "method": {"name": "vdW-DF3-opt2", "program": "VASP 6.6.1", "in_general": "The crystal is relaxed with density functional theory in VASP, a plane-wave PAW code, using vdW-DF3-opt2, a nonlocal van der Waals functional, with spin. DFT starts from a learned potential's guess (PET-MAD or PET-OMat) where that lies near the starting structure, and from the starting structure too where the guess goes far. A few collinear magnetic orders are tried wherever a moment survives, and the relaxation keeps the starting symmetry unless such an order lowers it. All this is at 0 K, for perfectly ordered crystals, without zero-point energy, spin–orbit coupling or a Hubbard U. VASP gives the energies, forces and stresses, and our own optimiser moves the atoms and the cell, with the stress corrected for the finite cutoff."}, "structure": {"cell": {"a": 19.62, "b": 9.95, "c": 8.371}, "sites": [["K", "8b", 0.1198, 0.2127, 0], ["Hg", "4a", 0, 0, 0.3473], ["Hg", "8b", 0.2436, 0.4635, 0.1875], ["Sn", "8b", 0.1312, 0.2189, 0.5029], ["S", "8b", 0.0274, 0.2328, 0.3408], ["S", "8b", 0.1219, 0.0153, 0.6629], ["S", "8b", 0.1331, 0.4227, 0.6631], ["S", "8b", 0.2319, 0.2147, 0.3459]], "relaxed_in": "vdW-DF3-opt2", "starting_structure": "a measured one from the Crystallography Open Database", "before_relaxation": {"space_group": "Aea2", "cell": {"a": 19.563, "b": 9.853, "c": 8.467}, "sites": [["K", "8b", 0.1163, 0.2066, 0], ["Hg", "4a", 0, 0, 0.3543], ["Hg", "8b", 0.2452, 0.4607, 0.1953], ["Sn", "8b", 0.1332, 0.215, 0.5071], ["S", "8b", 0.0308, 0.2302, 0.3483], ["S", "8b", 0.125, 0.0108, 0.6609], ["S", "8b", 0.1328, 0.4167, 0.665], ["S", "8b", 0.233, 0.2126, 0.3537]]}}, "values": {"volume_Å3_per_atom": 27.24, "density_g_per_cm3": 4.77, "formation_energy_eV_per_atom": -0.558, "band_gap_eV": 1.08, "least_direct_gap_eV": 1.69, "magnetic_order": "none"}, "measured": ["Measured at an unlisted temperature: a = 19.563 Å, b = 9.853 Å and c = 8.467 Å (Liao et al., Journal of the American Chemical Society, 2003; COD 4114010). The relaxed volume is 0.1% larger. In the measured cell, the relaxed fractional coordinates put every atom within 0.10 Å of its measured place."], "notes_on_the_results": {"notes": ["Relaxed K₂Hg₃Sn₂S₈: space group Aea2, 30 atoms in the primitive cell, 27.24 Å³ per atom, 4.77 g/cm³", "Neighbours: K has 8 S at 3.18 to 3.64 Å [KS₈ triangular dodecahedron]. Hg1 has 4 S (2 at 2.38 and 2 at 3.13 Å, the nearest two 177° apart) [HgS₄, with angles of 86, 92, 121 and 177°; 2 more S at 3.57 Å]. Hg2 has 4 S (2 at 2.45 to 2.46 and 2 at 2.82 to 2.87 Å, the nearest two 170° apart) [HgS₄, with angles of 89 to 170°]. Sn has 4 S at 2.37 to 2.45 Å [SnS₄ tetrahedron, angles 106 to 113°]. S1 and S2 have 1 Hg at 2.38 to 2.45 Å, 1 Sn at 2.44 to 2.45 Å (Hg–S–Sn 97 to 99°) and 2 K at 3.23 to 3.44 Å. S3 has 1 Sn at 2.43 Å, 2 Hg at 2.46 and 3.13 Å and 2 K at 3.20 and 3.52 Å. S4 has 1 Sn at 2.37 Å, 2 Hg at 2.82 and 2.87 Å and 2 K at 3.18 and 3.64 Å. The shortest Hg–Sn distance is 3.62 Å and K–Hg 3.82 Å.", "Formation energy: −0.558 eV per atom, from bcc K (space group Im-3m), bcc Hg (space group Im-3m; vdW-DF3-opt2 puts this form 17 meV per atom lower than α-Hg), white Sn (space group I4_1/amd; vdW-DF3-opt2 puts this form 13 meV per atom lower than grey Sn) and orthorhombic S₈ (space group Fddd).", "Magnetism: no moments survive from a start with parallel spins.", "Band gap (vdW-DF3-opt2): 1.08 eV, indirect, from the zone-boundary point k = (0, 1, 0) to Γ. The least direct gap is 1.69 eV, at Γ. Here k is in the reciprocal axes of the conventional cell."]}, "run_times": {"this_calculation": ["VASP, vdW-DF3-opt2 single point, 2 runs (30 atoms): 4.5 min (9 k-points, spin-polarised, light settings) and 5.8 min (30 k-points) on 32 vCPUs.", "The learned potential PET-OMat, finite-difference Hessian to precondition DFT's relaxation (30 atoms): 12 s on 4 vCPUs (AMD EPYC).", "VASP, vdW-DF3-opt2 relaxation (30 atoms, 9 k-points, 5 steps): 10 min on 32 vCPUs (AMD EPYC).", "VASP, vdW-DF3-opt2 single point with band energies (30 atoms, 16 k-points, bands at 43 k-points): 17 min on 32 vCPUs (AMD EPYC).", "Together these used 20 vCPU-hours."]}}